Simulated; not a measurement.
{"formula": "SrPd2PtAs", "space_group": "P4/nmm", "property": "Bader charges", "method": {"name": "r²SCAN, with Bader's analysis of the density", "program": "our DFT code", "known_error": "In our tests on over 100 crystals, our DFT code's and VASP's mean charges of an element differed by 0.01 e in the median, and by about 0.3 e at most, in perchlorates, where our DFT code's match a calculation with all the electrons."}, "notes": ["A Bader charge is not an oxidation state: in a salt it's usually smaller, and in an alloy it also counts how the atoms share the space.", "Our own script averages the atoms' charges, and gives any maximum of the density on a bond between two like atoms of a non-metal or metalloid to those atoms.", "Electrons between the atoms, as in an electride, count as an atom's unless the density has a maximum there.", "The values leave out spin–orbit coupling."], "structure": {"origin_choice": 2, "cell": {"a": 5.952, "c": 5.526}, "sites": [["Sr", "2a", 0.75, 0.25, 0], ["Pd", "4e", 0, 0, 0.5], ["Pt", "2c", 0.25, 0.25, 0.165], ["As", "2c", 0.25, 0.25, 0.7363]], "relaxed_in": "r²SCAN", "starting_structure": "a calculated one, made by putting other elements into a structure from the Materials Project or the Crystallography Open Database and relaxing it with the learned potential PET-OMat"}, "values": {"mean_charges_e": {"Sr": 1.45, "Pd": -0.23, "Pt": -0.81, "As": -0.17}, "mean_basin_volumes_Å3": {"Sr": 17.3, "Pd": 19.4, "Pt": 23.8, "As": 17.9}}, "ground_state": {"method": "r²SCAN", "program": "our DFT code", "energy_above_hull_meV_per_atom": 0, "magnetic_order": "none"}, "run_times": {"this_property": ["Our DFT code, r²SCAN single point with Bader charges (10 atoms, 432 k-points): 28 s on 4 vCPUs (AMD EPYC)."]}}